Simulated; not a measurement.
{"formula": "C2H2O4Pb", "space_group": "P2_12_12_1", "property": "relaxed structure and formation energy", "method": {"name": "r²SCAN+rVV10", "program": "dft", "known_error": "On molecular and organic crystals with hydrogen in our tests, none with a Hubbard U, it put 14 formation energies 0.1 eV per atom below their measured enthalpies, and made volumes 5% too small, on average. Its competing phases and elements may have used any of our builds. Put on one zero, their energies agreed within 0.13 meV per atom in nine of ten, but about one magnetic run in fifty ended in another state."}, "notes": ["The values with spin–orbit coupling rest on a further run, with no atom moved. All the others leave it out. In our tests on four compounds of Pb, formation energies lay 0.12 eV per atom below measured enthalpies on average without the coupling, and 0.03 below with it.", "The hull is built from a list of measured and predicted phases of these elements, in the same method. Most of those were relaxed by a learned potential and then loosely by DFT, which in a few left the potential's cell as it was.", "Without spin–orbit coupling, which lowers free atoms of Tl, Pb, Bi and Po, the cohesive energy is too high.", "The formation energy leaves out zero-point energy, which matters with so much hydrogen.", "An organic compound can lie far above the hull and still keep, since its bonds change only over high barriers.", "The groups are judged by their atoms' distances, and leave out bonds to metals.", "A label such as H1 counts that element's sites, in the structure's order.", "The formation energy is relative to fcc Pb, H₂ molecules, graphite and O₂ molecules.", "Our list of phases has no other structure of this formula, so none was compared.", "The gap in r²SCAN+rVV10 is typically 20 to 30% too narrow, by our tests.", "With spin–orbit coupling a gap in r²SCAN+rVV10 is usually too narrow, so it needn't be nearer the real one than the gap without."], "values": {"formation_energy_eV_per_atom": -1.073, "energy_above_hull_meV_per_atom": 133, "cohesive_energy_eV_per_atom": 4.92, "band_gap_eV": 4.13, "gap_is_direct": false, "least_direct_gap_eV": 4.15, "density_g_per_cm3": 4.81, "volume_Å3_per_atom": 11.4, "magnetic_order": "none", "formation_energy_with_spin_orbit_eV_per_atom": -1.034, "band_gap_with_spin_orbit_eV": 3.78, "least_direct_gap_with_spin_orbit_eV": 3.82, "covalent_groups_of_non_metals_per_formula_unit": {"CHO2": 2}, "dimensions_of_bonding": 3, "is_polar": false, "nearest_neighbours_Å": {"H–C": 1.1, "C–O": 1.25, "Pb–O": 2.51}, "neighbours": {"Pb": "8 O at 2.51 to 2.81 Å", "H1 and H2": "1 C at 1.10 to 1.11 Å", "C1 and C2": "1 H at 1.10 to 1.11 Å and 2 O at 1.25 to 1.27 Å (O–C–O 125°)", "O1, O2 and O4": "1 C at 1.25 to 1.27 Å and 2 Pb at 2.54 to 2.74 Å", "O3": "1 C at 1.26 Å and 2 Pb at 2.51 and 2.81 Å"}, "lowest_mixture_of_other_formulas": [{"formula": "PbCO3", "space_group": "Pnma", "share_of_atoms": 0.556, "formation_energy_eV_per_atom": -1.531, "structure_is_from": "the Materials Project"}, {"formula": "H2O", "space_group": "R-3", "share_of_atoms": 0.333, "formation_energy_eV_per_atom": -1.067, "structure_is_from": "the Materials Project"}, {"formula": "C", "share_of_atoms": 0.111}], "energy_above_that_mixture_meV_per_atom": 133}, "measured": ["Measured at 297 K: a = 6.523 Å, b = 7.415 Å and c = 8.765 Å (Lanza et al., Acta Crystallographica C, 2012; COD 2018763). The relaxed volume is 3.2% smaller. In the measured cell, the relaxed fractional coordinates put every atom but H within 0.11 Å of its measured place, and every H within 0.30 Å. A measured place of H is often rough, above all where it was found with X-rays, which hardly see H and put it too near the atom that it is bonded to.", "Measured: volume 11.78 Å³/atom (297 K, diffraction)."], "structure": {"cell": {"a": 6.413, "b": 7.418, "c": 8.629}, "sites": [["Pb", "4a", 0.07, 0.2355, 0.3336], ["H", "4a", -0.0238, 0.0161, 0.7852], ["H", "4a", 0.2479, 0.8092, 0.4866], ["C", "4a", 0.0687, 0.1009, 0.7065], ["C", "4a", 0.2528, 0.6603, 0.4879], ["O", "4a", 0.019, 0.7325, 0.8578], ["O", "4a", 0.1494, 0.579, 0.3864], ["O", "4a", 0.1397, 0.4137, 0.0924], ["O", "4a", 0.243, 0.944, 0.1859]], "relaxed_in": "r²SCAN+rVV10", "before_relaxation": {"source": "a measured one from the Crystallography Open Database", "space_group": "P2_12_12_1", "cell": {"a": 6.523, "b": 7.415, "c": 8.765}, "sites": [["Pb", "4a", 0.0708, 0.24, 0.3338], ["H", "4a", 0.0043, 0.0391, 0.7678], ["H", "4a", 0.2436, 0.7766, 0.4938], ["C", "4a", 0.079, 0.1095, 0.6999], ["C", "4a", 0.247, 0.651, 0.4934], ["O", "4a", 0.0193, 0.7353, 0.8629], ["O", "4a", 0.144, 0.5741, 0.3923], ["O", "4a", 0.1476, 0.4207, 0.0921], ["O", "4a", 0.2416, 0.9337, 0.1847]]}}, "notes_on_the_results": {"notes": ["DFT reaches this structure both by itself and after a learned potential has taken the relaxation's first steps. No distortion of lower symmetry was looked for, except any that an order of spins or orbitals brings, so the crystal may be unstable against one.", "Through its 8 O, Pb shares faces with 2 Pb, and corners with 2 Pb. That count leaves out C.", "The relaxed crystal is itself among the listed phases, one from the Materials Project, and the Materials Project or the COD lists a sample in its space group.", "No moments survive from a start with parallel spins.", "The band gap is indirect, from Γ to a point near k = (0, 0, 0.25). At their nearest, the two edges' k-points lie 0.18 Å⁻¹ apart. The least direct gap lies at a point near k = (0, 0, 0.17). Here k is in the reciprocal axes of the conventional cell."]}, "run_times": {"relaxation_and_ground_state": ["The learned potential PET-MAD, first guess at the structure, which DFT may not use (36 atoms): 17 s on 4 vCPUs (AMD EPYC).", "r²SCAN+rVV10 single point, 3 runs (36 atoms): from 23 s (3×3×3 k-mesh) to 1.9 min (24 k-points, spin-polarised) on 4 vCPUs, summing to 3.1 min.", "r²SCAN+rVV10 relaxation, 3 runs (36 atoms): from 11 s (3×3×3 k-mesh, 3 steps) to 84 s (3×3×3 k-mesh, 9 steps) on 4 vCPUs, summing to 2.3 min.", "r²SCAN+rVV10 relaxation (36 atoms, 96 k-points, 2 steps): 29 s on 16 vCPUs (AMD EPYC).", "r²SCAN+rVV10 single point with band energies, 3 runs (36 atoms, 24 k-points): from 27 s (bands at 23 k-points) to 49 s (bands at 10 k-points) on 4 vCPUs, summing to 1.9 min.", "r²SCAN+rVV10+SOC single point with band energies, 2 runs (36 atoms, 3×3×3 k-mesh): 32 s (bands at 16 k-points) and 50 s (with a search for the band edges over many further k-points) on 16 vCPUs.", "Together these used 60 vCPU-minutes."]}}